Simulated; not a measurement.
{"material": "amorphous SiO₂/largely crystalline HfO₂ with an oxide layer of 75% V and 25% Ge", "family": "dipole layers between amorphous silica and largely crystalline hafnia", "design": {"dopant": "Ge", "codopant": "V", "share": 75}, "added_cations_1e14_per_cm2": {"Ge": 1.81, "V": 5.44}, "method": "Learned potentials made this structure. NEP89 quenched the two films, and PET-MAD relaxed them, and then, with every mass set to 25 u, melted the middle of the stack at 5000 K, held it at 3200 K for 4.5 ps, cooled it to 1400 K in 9 ps and then to 100 K, and relaxed it. r²SCAN at 500 eV (PAW, Γ point, dipole correction) then relaxed it for up to 12 steps, towards 0.12 eV/Å. Atoms tagged 0 stayed where the potentials put them, and those tagged 2 moved as one body. The undoped stacks' and crystalline oxides' values were calculated beforehand in the DFT code, with the same PAW files. A threshold shift is the vacuum step of a blank, which is the same stack with a layer of HfO₂, less this stack's.", "check_against_measurements": "This method missed its check: for six elements, differences between mean shifts were 0.32 V off, where 0.25 was allowed and predicting no change gives 0.44. That supports a large change's direction, and not its size. The other quantities are unchecked. No measured shift was compared for Ge. No measured shift was compared for V.", "limits": "There is no silicon channel, gate metal or fixed charge, and the layer was put at the interface by hand. The potentials have no explicit long-range electrostatics. PET-MAD's energies favour large dipoles more than r²SCAN's do, so it probably exaggerates differences between layers. The slab's free faces can set its gap. The melt's height is fixed by an assumed volume for each oxide, which the added thickness mostly repeats.", "note": "This is one small glass. Its step scatters from glass to glass by 0.6 to 1.2 V, depending on the layer, so only the mean of many is a prediction. A state's shares are as the DFT code divides it among the atoms, and another division would give other shares.", "zero_of_the_shifts": "The blank only adds HfO₂ to HfO₂, which should shift nothing, yet its vacuum step lies 0.26 ± 0.05 V from that of the stack with no layer, for an unknown cause. So the zero of these shifts is unsure by about that much, and those from the blank were mostly more negative than the measured ones.", "threshold_shift_of_all_cells_V": {"mean": -0.283, "standard_error": 0.065, "cells": 126, "mean_from_the_stack_with_no_layer": -0.012}, "r2SCAN": {"vacuum_step_hafnia_less_silica_eV": -0.563, "slab_gap_eV": 1.447, "highest_filled_state_shares": {"O": 0.95, "Si": 0.0, "Hf": 0.05, "V": 0.0, "Ge": 0.0}, "lowest_empty_state_shares": {"O": 0.24, "Si": 0.01, "Hf": 0.01, "V": 0.75, "Ge": 0.0}, "threshold_shift_V": -1.139, "largest_force_left_eV_per_angstrom": 0.095, "dopants": {"Ge": {"effective_coordination_number": 3.96, "oxygen_bond_angstrom": 1.742, "share_of_its_oxygens_on_Si": 0.62, "share_of_its_oxygens_on_Hf": 0.12}, "V": {"effective_coordination_number": 3.83, "oxygen_bond_angstrom": 1.714, "share_of_its_oxygens_on_Si": 0.27, "share_of_its_oxygens_on_Hf": 0.45}}, "Si_O_Si_bridges": 42, "oxygens_on_one_Si": 12, "O_O_bonds": 0}, "structure_from_the_learned_potentials": {"cell_angstrom": [10.5, 10.5, 30.0], "elements": "O O O O O Si Si Si Si O Si Si O O O O O O O O Si Si O O Si Si O O O O Si O O Si Si O O Si O O Si Si Si Si O Si O O O O O O Si Si O O O Si O O O O O Si O O O O O Si O O Hf O Hf Hf Hf Hf O O O O O O O O O O O Hf O O O O O O O O O O O O O O Hf Hf Hf O O O O O Hf Hf Hf O O O O O Hf Hf Hf Hf Hf Hf O Hf O Hf Hf O O O O O Hf Hf O O Hf O O O O O O O V O V O O V O O O O V O Ge O O O Ge O O V O V O", "tags": "011010011110010011100101011000111100001111111011100001110000000000111001221111211121211221222121121212211212212121211212122122221122111121222112111111111111111111111111111", "positions_angstrom": [[1.5, 6.109, 8.733], [10.261, 2.078, 11.313], [1.716, 10.305, 11.877], [9.453, 1.032, 5.406], [10.212, 8.822, 11.871], [4.208, 8.184, 6.411], [9.647, 2.476, 6.201], [4.753, 7.432, 16.054], [1.276, 8.832, 11.416], [4.052, 9.423, 10.836], [7.532, 4.522, 9.697], [3.072, 6.487, 8.6], [7.533, 4.379, 8.103], [9.206, 3.97, 12.801], [8.498, 3.562, 5.788], [2.8, 2.696, 7.725], [2.115, 1.614, 9.917], [3.044, 5.033, 12.963], [5.277, 7.375, 11.918], [9.347, 2.106, 7.764], [7.524, 4.675, 6.516], [10.075, 3.706, 11.412], [7.769, 8.031, 7.845], [4.016, 3.478, 11.141], [6.704, 9.218, 7.875], [0.384, 7.302, 9.021], [7.277, 6.01, 12.797], [3.265, 4.152, 5.641], [8.193, 6.123, 6.132], [9.105, 8.671, 5.605], [2.616, 3.844, 11.967], [2.219, 2.415, 12.647], [9.075, 10.244, 9.846], [5.508, 2.779, 11.252], [9.963, 10.041, 5.918], [0.976, 9.902, 5.398], [5.645, 8.907, 6.69], [2.952, 1.328, 8.59], [5.51, 1.135, 11.131], [6.276, 3.284, 12.632], [6.796, 6.95, 11.527], [3.886, 7.845, 11.224], [9.08, 8.777, 10.688], [3.45, 5.23, 14.502], [1.133, 4.306, 11.311], [2.338, 2.895, 6.169], [7.666, 8.316, 11.363], [3.716, 6.748, 10.05], [9.543, 7.368, 9.946], [3.351, 7.867, 7.764], [0.69, 3.065, 6.037], [9.98, 10.101, 7.54], [4.397, 5.188, 6.279], [5.074, 10.424, 10.092], [6.042, 9.327, 9.367], [6.949, 5.946, 10.242], [5.934, 4.643, 6.076], [2.359, 10.478, 6.013], [3.961, 5.355, 7.848], [3.424, 9.337, 5.591], [2.252, 0.192, 7.646], [2.692, 1.472, 5.419], [4.458, 0.77, 8.854], [8.807, 7.499, 6.738], [10.143, 7.243, 7.601], [4.354, 6.725, 5.664], [1.265, 8.492, 9.777], [9.061, 4.259, 10.256], [6.503, 3.338, 10.111], [9.003, 0.622, 8.321], [7.481, 0.161, 7.892], [1.713, 10.262, 17.244], [3.938, 5.016, 24.173], [5.088, 3.265, 24.598], [8.305, 8.632, 20.426], [7.767, 4.063, 17.184], [0.315, 6.788, 19.394], [0.518, 10.082, 18.973], [10.338, 3.275, 24.602], [1.726, 8.346, 19.014], [4.089, 6.484, 20.326], [1.487, 3.334, 20.961], [2.646, 3.273, 24.548], [4.057, 10.34, 20.91], [5.409, 5.016, 22.784], [9.724, 8.434, 18.925], [9.306, 6.846, 20.811], [5.408, 8.518, 22.781], [10.335, 10.274, 24.597], [5.356, 10.412, 19.372], [7.893, 10.272, 24.547], [7.935, 8.522, 22.59], [5.409, 1.52, 22.779], [6.796, 10.225, 20.925], [2.643, 10.27, 24.544], [9.38, 3.241, 20.848], [9.58, 5.119, 19.03], [2.687, 1.525, 22.589], [3.897, 1.381, 15.991], [2.686, 8.524, 22.585], [9.312, 10.483, 20.321], [5.085, 10.268, 24.594], [5.083, 6.766, 24.596], [7.101, 8.362, 18.564], [5.62, 6.8, 19.086], [1.274, 10.275, 23.071], [2.861, 1.527, 20.379], [7.936, 5.021, 22.592], [10.334, 6.771, 24.598], [0.463, 3.693, 17.072], [7.892, 6.775, 24.547], [2.188, 10.156, 14.677], [6.527, 3.269, 23.072], [8.039, 1.686, 20.474], [1.277, 3.275, 23.073], [5.888, 3.201, 17.059], [6.79, 6.815, 20.847], [7.938, 1.524, 22.591], [1.564, 10.159, 20.823], [7.895, 3.272, 24.549], [2.98, 4.823, 20.588], [3.936, 8.518, 24.17], [9.186, 8.521, 24.175], [8.102, 5.032, 20.496], [6.523, 6.768, 23.073], [9.189, 5.021, 24.176], [2.642, 6.773, 24.54], [3.941, 1.518, 24.173], [1.59, 6.744, 20.99], [0.168, 3.35, 19.333], [6.524, 10.27, 23.072], [0.158, 8.524, 22.785], [3.998, 3.219, 20.461], [6.863, 3.316, 20.952], [8.712, 5.662, 16.455], [6.92, 5.179, 18.736], [9.19, 1.524, 24.176], [3.016, 8.494, 20.506], [0.159, 1.527, 22.785], [2.687, 5.018, 22.587], [1.272, 6.772, 23.069], [9.038, 8.39, 16.176], [1.664, 4.99, 18.974], [0.158, 5.022, 22.783], [9.574, 0.347, 17.542], [4.0, 8.851, 16.241], [2.102, 5.117, 15.409], [0.72, 6.46, 17.181], [9.861, 6.832, 16.001], [1.143, 1.592, 19.123], [1.638, 4.812, 17.066], [4.341, 3.939, 14.97], [7.071, 10.355, 16.543], [7.534, 4.357, 13.299], [3.994, 1.146, 18.744], [4.585, 8.605, 19.119], [4.652, 6.459, 17.338], [6.992, 1.049, 18.784], [4.346, 2.963, 16.434], [7.326, 4.316, 14.894], [7.443, 8.677, 16.805], [10.329, 6.624, 14.506], [4.2, 6.627, 14.742], [8.262, 2.299, 16.125], [1.379, 1.409, 11.477], [3.177, 3.796, 17.372], [6.351, 7.726, 15.84], [2.913, 10.28, 16.072], [2.447, 7.859, 12.023], [8.141, 1.104, 17.298], [8.695, 2.71, 18.518]]}, "structure_after_r2SCAN": {"cell_angstrom": [10.5, 10.5, 30.0], "elements": "O O O O O Si Si Si Si O Si Si O O O O O O O O Si Si O O Si Si O O O O Si O O Si Si O O Si O O Si Si Si Si O Si O O O O O O Si Si O O O Si O O O O O Si O O O O O Si O O Hf O Hf Hf Hf Hf O O O O O O O O O O O Hf O O O O O O O O O O O O O O Hf Hf Hf O O O O O Hf Hf Hf O O O O O Hf Hf Hf Hf Hf Hf O Hf O Hf Hf O O O O O Hf Hf O O Hf O O O O O O O V O V O O V O O O O V O Ge O O O Ge O O V O V O", "tags": "011010011110010011100101011000111100001111111011100001110000000000111001221111211121211221222121121212211212212121211212122122221122111121222112111111111111111111111111111", "positions_angstrom": [[1.5, 6.109, 8.733], [10.286, 2.056, 11.311], [1.729, 10.282, 11.878], [9.453, 1.032, 5.406], [10.22, 8.813, 11.862], [4.208, 8.184, 6.411], [9.647, 2.476, 6.201], [4.911, 7.302, 16.09], [1.284, 8.816, 11.411], [4.067, 9.402, 10.837], [7.564, 4.496, 9.703], [3.072, 6.487, 8.6], [7.533, 4.379, 8.103], [9.239, 3.949, 12.8], [8.498, 3.562, 5.788], [2.8, 2.696, 7.725], [2.122, 1.6, 9.919], [3.115, 4.958, 13.015], [5.286, 7.335, 11.914], [9.347, 2.106, 7.764], [7.524, 4.675, 6.516], [10.106, 3.682, 11.417], [7.769, 8.031, 7.845], [4.056, 3.443, 11.154], [6.704, 9.218, 7.875], [0.384, 7.302, 9.02], [7.294, 5.983, 12.828], [3.265, 4.152, 5.641], [8.193, 6.123, 6.132], [9.105, 8.671, 5.605], [2.66, 3.8, 11.998], [2.258, 2.365, 12.656], [9.068, 10.234, 9.845], [5.551, 2.755, 11.26], [9.963, 10.041, 5.918], [0.976, 9.902, 5.398], [5.645, 8.907, 6.69], [2.952, 1.328, 8.59], [5.542, 1.112, 11.126], [6.321, 3.259, 12.636], [6.813, 6.912, 11.552], [3.899, 7.824, 11.227], [9.079, 8.766, 10.691], [3.568, 5.106, 14.555], [1.172, 4.27, 11.344], [2.338, 2.895, 6.169], [7.674, 8.286, 11.37], [3.723, 6.735, 10.045], [9.549, 7.357, 9.947], [3.351, 7.867, 7.764], [0.69, 3.065, 6.037], [9.98, 10.101, 7.54], [4.397, 5.188, 6.279], [5.078, 10.416, 10.09], [6.039, 9.318, 9.359], [6.982, 5.914, 10.264], [5.934, 4.643, 6.076], [2.359, 10.478, 6.013], [3.961, 5.355, 7.848], [3.424, 9.337, 5.591], [2.252, 0.192, 7.646], [2.692, 1.472, 5.419], [4.458, 0.77, 8.854], [8.807, 7.499, 6.738], [10.143, 7.243, 7.601], [4.354, 6.725, 5.664], [1.262, 8.496, 9.768], [9.1, 4.228, 10.243], [6.546, 3.302, 10.11], [9.003, 0.622, 8.321], [7.481, 0.161, 7.892], [1.879, 10.165, 17.286], [4.09, 4.943, 24.238], [5.24, 3.192, 24.662], [8.446, 8.555, 20.49], [7.876, 3.96, 17.287], [0.442, 6.714, 19.449], [0.665, 10.006, 19.026], [10.49, 3.202, 24.666], [1.865, 8.267, 19.069], [4.236, 6.408, 20.387], [1.628, 3.276, 21.011], [2.798, 3.2, 24.613], [4.204, 10.274, 20.97], [5.56, 4.943, 22.849], [9.859, 8.362, 18.987], [9.454, 6.772, 20.868], [5.559, 8.445, 22.846], [10.486, 10.201, 24.661], [5.497, 10.325, 19.434], [8.044, 10.199, 24.612], [8.086, 8.449, 22.655], [5.561, 1.446, 22.844], [6.943, 10.142, 20.981], [2.795, 10.196, 24.609], [9.53, 3.142, 20.91], [9.723, 5.022, 19.111], [2.839, 1.452, 22.654], [4.078, 1.216, 16.03], [2.837, 8.45, 22.649], [9.457, 10.412, 20.376], [5.237, 10.195, 24.659], [5.234, 6.693, 24.661], [7.242, 8.263, 18.603], [5.765, 6.719, 19.155], [1.425, 10.202, 23.136], [3.02, 1.46, 20.434], [8.088, 4.948, 22.657], [10.486, 6.698, 24.662], [0.557, 3.617, 17.112], [8.043, 6.702, 24.612], [2.309, 10.028, 14.702], [6.678, 3.196, 23.137], [8.183, 1.601, 20.541], [1.428, 3.202, 23.138], [5.99, 3.128, 17.118], [6.937, 6.757, 20.905], [8.09, 1.451, 22.656], [1.713, 10.079, 20.873], [8.047, 3.199, 24.614], [3.115, 4.758, 20.655], [4.088, 8.444, 24.235], [9.338, 8.448, 24.24], [8.243, 4.942, 20.568], [6.674, 6.695, 23.137], [9.341, 4.948, 24.241], [2.794, 6.7, 24.605], [4.093, 1.445, 24.237], [1.732, 6.66, 21.038], [0.31, 3.256, 19.399], [6.676, 10.197, 23.136], [0.309, 8.45, 22.85], [4.134, 3.162, 20.515], [7.012, 3.235, 21.01], [8.787, 5.561, 16.528], [7.048, 5.078, 18.833], [9.342, 1.451, 24.241], [3.151, 8.416, 20.564], [0.311, 1.454, 22.85], [2.839, 4.945, 22.652], [1.423, 6.699, 23.134], [9.174, 8.279, 16.212], [1.827, 4.904, 18.998], [0.309, 4.949, 22.848], [9.719, 0.272, 17.593], [4.126, 8.708, 16.251], [2.229, 5.048, 15.478], [0.815, 6.366, 17.224], [9.955, 6.703, 16.046], [1.298, 1.509, 19.172], [1.742, 4.723, 17.128], [4.41, 3.773, 14.991], [7.22, 10.256, 16.586], [7.574, 4.324, 13.319], [4.154, 1.079, 18.8], [4.722, 8.526, 19.179], [4.822, 6.358, 17.395], [7.141, 0.954, 18.827], [4.461, 2.818, 16.478], [7.4, 4.242, 14.908], [7.579, 8.578, 16.846], [10.404, 6.447, 14.551], [4.381, 6.471, 14.785], [8.372, 2.235, 16.197], [1.399, 1.388, 11.485], [3.25, 3.634, 17.357], [6.498, 7.633, 15.864], [3.054, 10.141, 16.089], [2.452, 7.836, 12.011], [8.272, 1.012, 17.353], [8.821, 2.624, 18.586]]}, "run_times": ["melt and quench of 2 cells with the learned potential PET-MAD, 64 runs (171 atoms): 2,425 to 5,981 s each on 4 vCPUs (AMD EPYC, Intel Xeon).", "r²SCAN relaxation, 128 runs (171 atoms): 120 to 1,253 s each on 16 vCPUs (AMD EPYC, Intel Xeon).", "HSE06 single point, 4 runs (171 atoms): 640 to 1,909 s each on 16 vCPUs (AMD EPYC, Intel Xeon)."]}